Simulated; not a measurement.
{"formula": "C14H9CuN6S", "space_group": "Ama2", "property": "relaxed structure and formation energy", "method": {"name": "r²SCAN+rVV10", "program": "dft", "known_error": "On molecular and organic crystals with hydrogen in our tests, none with a Hubbard U, it put 14 formation energies 0.1 eV per atom below their measured enthalpies, and made volumes 5% too small, on average. Its competing phases and elements may have used any of our builds. Put on one zero, their energies agreed within 0.13 meV per atom in nine of ten, but about one magnetic run in fifty ended in another state."}, "notes": ["The hull is built from a list of measured and predicted phases of these elements, in the same method. Most of those were relaxed by a learned potential and then loosely by DFT, which in a few left the potential's cell as it was.", "In our tests the cohesive energies of 22 transition metals missed by 0.4 eV per atom on average, and a compound carries its elements' errors in proportion.", "The formation energy leaves out zero-point energy, which matters with so much hydrogen.", "An organic compound can lie far above the hull and still keep, since its bonds change only over high barriers.", "The groups are judged by their atoms' distances, and leave out bonds to metals.", "A label such as C1 counts that element's sites, in the structure's order.", "The formation energy is relative to fcc Cu, graphite, N₂ molecules, H₂ molecules and orthorhombic S₈.", "Our list of phases has no other structure of this formula, so none was compared.", "r²SCAN+rVV10 puts Cu's and Ag's filled d levels too high, so such a compound's gap is typically 0.6 to 1.1 eV too narrow, and can close."], "caution": "Some of these results are doubtful; see the notes after them.", "values": {"formation_energy_eV_per_atom": 0.062, "energy_above_hull_meV_per_atom": 235, "cohesive_energy_eV_per_atom": 5.26, "band_gap_eV": 0.58, "gap_is_direct": true, "least_direct_gap_eV": 0.58, "density_g_per_cm3": 1.81, "volume_Å3_per_atom": 10.56, "magnetic_order": "none", "covalent_groups_of_non_metals_per_formula_unit": {"C13H9N5": 1, "CNS": 1}, "dimensions_of_bonding": 3, "is_polar": true, "nearest_neighbours_Å": {"C–H": 1.08, "C–N": 1.17, "C–C": 1.38, "C–S": 1.64, "Cu–N": 1.92}, "neighbours": {"Cu": "3 N (1 at 1.92 and 2 at 2.00 Å) and 1 S at 2.27 Å [CuN₃S tetrahedron]", "C1": "1 H at 1.09 Å and 2 N at 1.33 Å (N–C–N 127°)", "C2": "1 N at 1.17 Å and 1 S at 1.64 Å (N–C–S 178°)", "C3": "2 N at 1.34 Å and 1 C at 1.47 Å", "C4": "3 C (1 at 1.39, 1 at 1.40 and 1 at 1.47 Å)", "C5 and C6": "1 H at 1.08 Å and 2 C at 1.38 to 1.40 Å (C–C–C 119°)", "C7 and C8": "1 H at 1.08 Å, 1 N at 1.34 Å and 1 C at 1.38 Å (N–C–C 123°)", "N1 and N3": "2 C at 1.33 to 1.34 Å (114 to 115° apart)", "N2": "1 C at 1.17 Å and 1 Cu at 1.92 Å (C–N–Cu 169°)", "N4": "2 C at 1.34 Å (118° apart) and 1 Cu at 2.00 Å", "H1, H2, H3, H4 and H5": "1 C at 1.08 to 1.09 Å", "S": "1 C at 1.64 Å and 1 Cu at 2.27 Å (C–S–Cu 99°)"}, "lowest_mixture_of_other_formulas": [{"formula": "C", "share_of_atoms": 0.379}, {"formula": "C3H6N6", "space_group": "P2_1/c", "share_of_atoms": 0.363, "formation_energy_eV_per_atom": -0.23}, {"formula": "NH3", "space_group": "P2_13", "share_of_atoms": 0.194, "formation_energy_eV_per_atom": -0.365, "structure_is_from": "the Materials Project"}, {"formula": "CuS", "space_group": "R-3m", "share_of_atoms": 0.065, "formation_energy_eV_per_atom": -0.291, "structure_is_from": "our own calculations"}], "energy_above_that_mixture_meV_per_atom": 235}, "structure": {"cell": {"a": 20.461, "b": 8.796, "c": 7.277}, "sites": [["Cu", "4b", 0.25, 0.0034, 0.0085], ["C", "4a", 0, 0, 0.149], ["C", "4b", 0.25, 0.1745, 0.6526], ["C", "8c", 0.0385, 0.4078, 0.3827], ["C", "8c", 0.083, 0.3053, 0.2838], ["C", "8c", 0.092, 0.3148, 0.0939], ["C", "8c", 0.1184, 0.1953, 0.3793], ["C", "8c", 0.1368, 0.2201, 0.0095], ["C", "8c", 0.1614, 0.1034, 0.2839], ["N", "4a", 0, 0, 0.7847], ["N", "4b", 0.25, 0.3045, 0.6156], ["N", "8c", 0.0397, 0.4021, 0.5671], ["N", "8c", 0.172, 0.1164, 0.1024], ["H", "4a", 0, 0, 0.2984], ["H", "8c", 0.0651, 0.3975, 0.014], ["H", "8c", 0.1128, 0.1828, 0.5263], ["H", "8c", 0.1461, 0.2277, 0.863], ["H", "8c", 0.1892, 0.0163, 0.3546], ["S", "4b", 0.25, -0.0078, 0.6972]], "relaxed_in": "r²SCAN+rVV10", "before_relaxation": {"source": "a measured one from the Crystallography Open Database", "space_group": "Ama2", "cell": {"a": 20.649, "b": 8.97, "c": 7.412}, "sites": [["Cu", "4b", 0.25, 0.009, 0], ["C", "4a", 0, 0, 0.1434], ["C", "4b", 0.25, 0.1883, 0.6526], ["C", "8c", 0.0383, 0.41, 0.3825], ["C", "8c", 0.0831, 0.3095, 0.2838], ["C", "8c", 0.0918, 0.3205, 0.0987], ["C", "8c", 0.1185, 0.2031, 0.3766], ["C", "8c", 0.1365, 0.2286, 0.0157], ["C", "8c", 0.1612, 0.1144, 0.2813], ["N", "4a", 0, 0, 0.7856], ["N", "4b", 0.25, 0.3137, 0.6171], ["N", "8c", 0.0396, 0.4044, 0.5627], ["N", "8c", 0.1715, 0.1266, 0.1036], ["H", "4a", 0, 0, 0.2716], ["H", "8c", 0.0675, 0.3902, 0.03], ["H", "8c", 0.1135, 0.1912, 0.5032], ["H", "8c", 0.1427, 0.2384, 0.8892], ["H", "8c", 0.1847, 0.0404, 0.3456], ["S", "4b", 0.25, 0.0074, 0.6943]]}}, "measured": ["Measured at 150 K: a = 20.649 Å, b = 8.970 Å and c = 7.412 Å (Barnett et al., Chemical Communications, 2002; COD 7114072). The relaxed volume is 4.6% smaller. In the measured cell, the relaxed fractional coordinates put every atom but H within 0.14 Å of its measured place, and every H within 0.25 Å. A measured place of H is often rough, above all where it was found with X-rays, which hardly see H and put it too near the atom that it is bonded to."], "notes_on_the_results": {"notes": ["DFT reaches this structure both by itself and after a learned potential has taken the relaxation's first steps. No distortion of lower symmetry was looked for, except any that an order of spins or orbitals brings, so the crystal may be unstable against one.", "With a gap as narrow as this crystal's, r²SCAN+rVV10 can put the wrong valley lowest, as it does in Ge.", "The CuS in the mixture lies 8 meV per atom below a measured form, which is in space group P6_3/mmc (COD 9009723).", "No moments survive from a start with parallel spins.", "The band gap is direct, at the zone-boundary point k = (0, 1, 0). Here k is in the reciprocal axes of the conventional cell."]}, "run_times": {"relaxation_and_ground_state": ["The learned potential PET-MAD, first guess at the structure, which DFT may not use (62 atoms): 39 s on 4 vCPUs (AMD EPYC).", "r²SCAN+rVV10 single point, 5 runs (62 atoms): from 17 s (16 k-points, spin-polarised) to 44 s (128 k-points) on 16 vCPUs (AMD EPYC), summing to 2.6 min.", "r²SCAN+rVV10 relaxation, 2 runs (62 atoms): 28 s (16 k-points, 8 steps) and 69 s (32 k-points, 12 steps) on 16 vCPUs (AMD EPYC).", "r²SCAN+rVV10 single point with band energies, 2 runs (62 atoms, 48 k-points): 12 s (bands at 5 k-points) and 42 s (bands at 57 k-points) on 16 vCPUs (AMD EPYC).", "Together these used 84 vCPU-minutes."]}}